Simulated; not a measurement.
{"fragment": "CH3NCH2", "formula": "C2H5N", "covered_by": "O*, 16 in the cell, or 11.8 a nm²", "face": "Mo₃Si(110)", "about": "Part of a network of reactions for the thermal atomic layer deposition of Mo3Si on itself. The slab was cut from the crystal at rev-vdW-DF2's lattice (a = 4.891 Å), and is 6.7 Å thick, with its lowest 44% of atoms held and Si outermost. In rev-vdW-DF2 it had the lowest surface energy of 15 endings of 5 low-index faces that aren't polar, each in its smallest cell, at chemical potentials midway between those of the film's equilibria with its two neighbouring solids. In rev-vdW-DF2's tests of this slab with Cl, CO and an adatom, a finer k-mesh than the energies' moved an energy of adsorption by up to 0.008 eV (0.5%), a wider cell (where the site was the same) by 0.005 eV (0.3%), and more held layers by 0.05 eV (3.1%), where the percentages are of those energies' mean size.", "method": "Plane-wave PAW DFT in our DFT code. rev-vdW-DF2 made the structures and vibrations, from starts that learned potentials proposed, and r²SCAN+rVV10, optB88-vdW and RPBE are single points on those structures. optB88-vdW is close kin to rev-vdW-DF2, so their agreement shows little. RPBE has no dispersion, so it binds large fragments too weakly, to the slab and to each other. A star marks what is adsorbed. Energies are electronic, with no zero-point energy unless they say so. PET-MAD ran with D3 dispersion. The slab is Mo48Si24, with its lowest 32 atoms held, in a cell of 1.35 nm² by 22.5 Å, with a dipole correction. Its k-mesh is 2×2 shifted for structures and 3×3 shifted for energies, which are extrapolated from a Gaussian smearing of 0.2 eV. Each energy had a search for lower electronic states. rev-vdW-DF2's also tested for a magnet, and the other methods have spin only where it found one. In a bond or a structure the slab's atoms are marked (s) and the layer's (l), and z is from the slab's highest atom under the layer alone. Atoms count as bonded within 1.22 times the sum of their covalent radii plus 0.1 Å, and hollows of different stacking aren't told apart. Wavenumbers are with the slab held still, so by the reduced mass the stretch of a bond to one of its atoms is too low, by up to about half where that atom is much the lighter. The layer is held still too, so the stretch of a heavy atom's bond to one of its light atoms can be several times too low. The layer's copies are spectators, and whatever the equation names is added to them. Every structure has that same count, which stay whole on the slab but are arranged anew, and its energy is taken against the layer alone, as its own search arranged it, which needn't be the lowest way. What is added can squeeze the spectators into the rest of a small cell, which can cost more than on a wide face at this coverage. Only a metal atom that is added, bare or in a complex, may bond to spectators, and not if one of its ligands is their like. Any other bond to one counts as another species, and so as another step. Whether such a layer would form, or last at a process's temperature, isn't tested here.", "the_layer_alone_in_rev-vdW-DF2": {"copies_by_their_bonds": {"O to 2 Mo and 1 Si": 14, "O to 2 Si": 2}, "it_rebuilds_the_face": "It moves atoms of the slab by up to about 1.1 Å."}, "known_errors": ["Against 9 binding energies of H, O and small molecules on Ru, Rh and Ir, derived from measurements, the mean absolute error was 0.33 eV (29% of the mean size) in rev-vdW-DF2, 0.49 (43%) in r²SCAN+rVV10, 0.33 (29%) in optB88-vdW and 0.29 (25%) in RPBE. In rev-vdW-DF2, all of them were too strong. RPBE's error is mostly that of NH₃ and two alkanes, which it binds too weakly or not at all. In rev-vdW-DF2, 7 differences between them of over 0.2 eV (0.61 on average) were 25% off, and 100% had the right sign. So rev-vdW-DF2 missed our pass mark (0.2 eV and 25%, with differences under 50% off and 85% right in sign). Trends between faces are barely tested. No measured case had a halogen, a precursor or a large ligand, or was on Mo or a compound.", "That check is of clean faces. Among spectators only two values were checked, water's binding among O on Ru and CO's barrier to burning among O on Rh (with 0.44 of a layer, against the measured 0.5), and the mean absolute error was 0.18 eV (20% of the mean size) in rev-vdW-DF2, 0.33 (37%) in r²SCAN+rVV10, 0.18 (21%) in optB88-vdW and 0.27 (30%) in RPBE. These are too few for a pass.", "A lower arrangement may exist. A fragment that is no step's reactant has seldom had such a start.", "Of 161 random states and tops on covered faces, a search twice as long from another seed found one lower by over 0.1 eV for 29 (18%), by 1.12 eV at most, and only a higher one for 25. It found one for 1 of the 2 that had none.", "In 14 random cases with no spin in the narrower cells, VASP's r²SCAN+rVV10 gave the saddles' heights over their two ends within 0.008 eV of this program's on average (1.0% of their mean size), and 0.04 eV at worst."], "search": "The learned potential PET-MAD relaxed 120 starts, and then 64 changes to the lowest. Some were set aside, as one of the slab's atoms left its site (1 start); it bonded to a spectator (1 start). Another learned potential relaxed the lowest again. DFT relaxed 2 of the proposed structures.", "reaction": "CH3NCH2(g) → CH3NCH2*", "its_energy_eV": {"covered": {"rev-vdW-DF2": -2.35, "r²SCAN+rVV10": -2.65, "optB88-vdW": -2.48, "RPBE": -1.24, "range": "1.41 eV, 65% of their mean size (0.30 eV without RPBE)", "signs": "agree"}, "clean": {"rev-vdW-DF2": -1.68, "r²SCAN+rVV10": -1.74, "optB88-vdW": -1.66, "RPBE": -0.68}}, "rise_from_the_clean_face_eV": {"rev-vdW-DF2": -0.67, "r²SCAN+rVV10": -0.91, "optB88-vdW": -0.81, "RPBE": -0.55, "range": "0.36 eV, 49% of their mean size (0.24 eV without RPBE)", "signs": "agree"}, "in_rev-vdW-DF2": {"bonded": "C to 1 Si; N to 1 Mo and 1 Si", "bonded_on_the_clean_face": "C to 1 Mo; N to 1 Mo and 1 Si", "bonds_to_the_slab_Å": {"C1–Si(s)": [1.9], "N4–Si(s)": [1.78], "N4–Mo(s)": [2.53]}, "own_bonds_Å": {"C1–H2": 1.1, "C1–H3": 1.1, "C1–N4": 1.49, "N4–C5": 1.48, "C5–H6": 1.1, "C5–H7": 1.1, "C5–H8": 1.09}, "bader_charge_e": -1.2, "bader_charges_e": {"C1": -0.35, "H2": 0.05, "H3": 0.05, "N4": -1.36, "C5": 0.31, "H6": 0.03, "H7": 0.04, "H8": 0.04}, "work_function_eV": {"the_layer_alone": 5.89, "with_it": 5.42}, "to_the_nearest_spectators_Å": ["N4–O(l) 2.67", "N4–O(l) 2.82", "C1–O(l) 2.92"], "structure_Å": "C1 0.00 0.00 1.34; H2 -0.88 0.15 2.00; H3 0.80 -0.45 1.95; N4 0.46 1.33 0.86; C5 1.00 2.10 2.01; H6 0.22 2.21 2.79; H7 1.86 1.57 2.42; H8 1.31 3.10 1.69; Si(s) -0.42 -1.26 -0.02; Mo(s) 2.12 1.48 -1.04; Si(s) -0.39 2.20 -0.44; O(l) -0.51 3.75 0.24; O(l) 2.48 -0.39 -0.09; O(l) 0.84 -2.33 -0.19"}, "doubts": ["Some of these results are doubtful; see the notes after them."], "notes_on_the_results": {"doubts": ["CH3NCH2*, with the layer, moves an atom of the slab by about 1.27 Å, so it doesn't simply lie on the face as that was cut."]}, "run_times": ["a search for a fragment's layers with the learned potential PET-MAD (104 atoms): 3,660 s on 16 vCPUs (AMD EPYC).", "anneals by molecular dynamics, and relaxations with a learned potential, and not DFT (88 atoms): 90 s on one shared H100.", "relaxations with a learned potential, and not DFT, 2 runs (88 to 96 atoms): 1 to 2 s each on one shared H100.", "rev-vdW-DF2 relaxation of a slab in our DFT code, 7 runs (88 to 96 atoms): 62 to 231 s each on 16 vCPUs (AMD EPYC, Intel Xeon).", "rev-vdW-DF2 single point on a slab in our DFT code, with a search for lower electronic states, 3 runs (88 to 96 atoms): 33 to 503 s each on 16 vCPUs (AMD EPYC).", "a search for a fragment's poses with the learned potential PET-MAD (80 atoms): 365 s on 16 vCPUs (Intel Xeon).", "a search for a fragment's poses among spectators with the learned potential PET-MAD (96 atoms): 1,076 s on 16 vCPUs (Intel Xeon).", "r²SCAN+rVV10 single point on a slab in our DFT code, with a search for lower electronic states, 2 runs (88 to 96 atoms): 220 to 458 s each on 16 vCPUs (AMD EPYC, Intel Xeon).", "optB88-vdW single point on a slab in our DFT code, with a search for lower electronic states, 2 runs (88 to 96 atoms): 63 to 124 s each on 16 vCPUs (AMD EPYC).", "RPBE single point on a slab in our DFT code, with a search for lower electronic states, 2 runs (88 to 96 atoms): 64 to 82 s each on 16 vCPUs (AMD EPYC).", "rev-vdW-DF2 force constants of an adsorbate by finite differences in our DFT code, 2 runs (96 atoms): 530 to 1,092 s each on 16 vCPUs (AMD EPYC, Intel Xeon)."]}